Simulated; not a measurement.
{"formula": "BaCuSF", "space_group": "P4/nmm", "property": "dielectric response", "method": {"name": "r²SCAN perturbation theory, at 0 K", "program": "dft", "known_error": "In our tests against measurements, in r²SCAN, electronic permittivities over 5, in transition metals' compounds, were typically 16% too high (12 crystals), and static ones under 20 in those compounds were 13% off (10, mostly measured at room temperature)."}, "notes": ["Our six compounds of Cu had electronic permittivities 15 to 38% too high.", "The indices and the reflectance, at normal incidence, hold well below the gap and above the vibrations, and the polarisability is by Clausius and Mossotti's relation. A single permittivity is a mean over directions, and the single index and the reflectance follow from the mean electronic permittivity. The principal indices are listed lowest first, and the birefringence is their spread.", "Tensors have x along a and y in the plane of a and b, and a Born tensor is that of the atom at its site's listed position, with a row for each direction of the field.", "The listed frequencies are harmonic, at Γ and transverse, with each degenerate set given once. Stability away from Γ wasn't calculated.", "The remaining notes are on the crystal's structure and ground state.", "r²SCAN puts Cu's and Ag's filled d levels too high, so such a compound's gap is typically 0.6 to 1.1 eV too narrow, and can close."], "structure": {"origin_choice": 2, "cell": {"a": 4.091, "c": 9.074}, "sites": [["Ba", "2c", 0.25, 0.25, 0.3209], ["Cu", "2a", 0.75, 0.25, 0], ["S", "2c", 0.25, 0.25, 0.8568], ["F", "2b", 0.75, 0.25, 0.5]], "relaxed_in": "r²SCAN", "starting_structure": "a calculated one from the Materials Project"}, "values": {"static_permittivity": 13.4, "electronic_permittivity": 5.07, "ionic_permittivity": 8.37, "refractive_index": 2.25, "principal_refractive_indices": [2.02, 2.36, 2.36], "birefringence": 0.34, "reflectance_below_the_gap": 0.148, "electronic_polarisability_Å3_per_formula_unit": 10.4, "static_permittivity_tensor": [[14.0, 0, 0], [0, 14.0, 0], [0, 0, 12.2]], "electronic_permittivity_tensor": [[5.57, 0, 0], [0, 5.57, 0], [0, 0, 4.08]], "born_charges_e": [{"site": "Ba", "mean": 2.96, "tensor": [[2.7, 0, 0], [0, 2.7, 0], [0, 0, 3.47]]}, {"site": "Cu", "mean": 0.79, "tensor": [[1.08, 0, 0], [0, 1.08, 0], [0, 0, 0.2]]}, {"site": "S", "mean": -2.06, "tensor": [[-2.42, 0, 0], [0, -2.42, 0], [0, 0, -1.34]]}, {"site": "F", "mean": -1.68, "tensor": [[-1.36, 0, 0], [0, -1.36, 0], [0, 0, -2.34]]}], "infrared_active_frequencies_cm-1": [67, 105, 148, 150, 209, 298], "permittivity_that_each_adds": [0.03, 0.56, 4.3, 1.59, 1.32, 0.58], "other_optical_frequencies_cm-1": [48, 84, 95, 149, 213, 224, 266, 282], "highest_polar_longitudinal_frequency_cm-1": 374}, "ground_state": {"method": "r²SCAN", "program": "dft", "energy_above_hull_meV_per_atom": 0, "magnetic_order": "none"}, "notes_on_the_results": {"notes": ["Of the 8.37 that the ions add to the mean permittivity, 4.30 comes from the vibration at 148 cm⁻¹ (kinetic energy 87% S), 1.59 from that at 150 cm⁻¹ (68% S and 21% Cu) and 1.32 from that at 209 cm⁻¹ (88% F and 12% Ba). The lowest vibration that adds 0.1 or more is at 105 cm⁻¹ (53% Cu and 36% Ba), and adds 0.56. The polar vibrations' mean frequency, weighted by what each adds and taken over inverse squares, is 154 cm⁻¹.", "The lowest optical vibration's kinetic energy is 86% Cu and 12% S, and the highest one's 84% F.", "The structure's symmetry forbids piezoelectricity."]}, "run_times": {"this_property": ["r²SCAN DFPT Γ-point phonons, permittivity and Born charges with their ground state (8 atoms, 100 k-points, 400-point k-mesh for the field's response in a reduced basis): 1.8 min on 16 vCPUs (Intel Xeon)."]}}